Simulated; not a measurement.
{"material": "amorphous SiO₂/largely crystalline HfO₂ with an oxide layer of 50% Ba and 50% Nd", "family": "dipole layers between amorphous silica and largely crystalline hafnia", "design": {"dopant": "Ba", "codopant": "Nd", "share": 50}, "added_cations_1e14_per_cm2": {"Ba": 3.63, "Nd": 3.63}, "method": "Learned potentials made this structure. NEP89 quenched the two films, and PET-MAD relaxed them, and then, with every mass set to 25 u, melted the middle of the stack at 5000 K, held it at 3200 K for 4.5 ps, cooled it to 1400 K in 9 ps and then to 100 K, and relaxed it. r²SCAN in our DFT code at 500 eV (PAW, Γ point, dipole correction) then relaxed it for up to 12 steps, towards 0.12 eV/Å. Atoms tagged 0 stayed where the potentials put them, and those tagged 2 moved as one body. The undoped stacks' and crystalline oxides' values were calculated beforehand in our DFT code, with the same PAW files. A threshold shift is the vacuum step of a blank, which is the same stack with a layer of HfO₂, less this stack's. The learned potential is poor for open 4f shells, so it melted La in place of Nd, and only the DFT relaxation tells the two apart. There Nd is trivalent, with its 4f electrons held in the core, so their levels are left out of the gap.", "check_against_measurements": "This method missed its check: for six elements, differences between mean shifts were 0.32 V off, where 0.25 was allowed and predicting no change gives 0.44. That supports a large change's direction, and not its size. The other quantities are unchecked. No measured shift was compared for Ba. No measured shift was compared for Nd.", "limits": "There is no silicon channel, gate metal or fixed charge, and the layer was put at the interface by hand. The potentials have no explicit long-range electrostatics. PET-MAD's energies favour large dipoles more than r²SCAN's do, so it probably exaggerates differences between layers. The slab's free faces can set its gap. The melt's height is fixed by an assumed volume for each oxide, which the added thickness mostly repeats.", "note": "This is one small glass. Its step scatters from glass to glass by 0.6 to 1.2 V, depending on the layer, so only the mean of many is a prediction. A state's shares are as our DFT code divides it among the atoms, and another division would give other shares.", "caution": "Some of these results are doubtful; see the notes after them.", "zero_of_the_shifts": "The blank only adds HfO₂ to HfO₂, which should shift nothing, yet its vacuum step lies 0.26 ± 0.05 V from that of the stack with no layer, for an unknown cause. So the zero of these shifts is unsure by about that much, and those from the blank were mostly more negative than the measured ones.", "threshold_shift_of_all_cells_V": {"mean": -1.04, "standard_error": 0.076, "cells": 128, "mean_from_the_stack_with_no_layer": -0.775}, "r2SCAN": {"vacuum_step_hafnia_less_silica_eV": -1.301, "slab_gap_eV": 4.444, "highest_filled_state_shares": {"O": 0.94, "Si": 0.0, "Hf": 0.03, "Nd": 0.03, "Ba": 0.0}, "lowest_empty_state_shares": {"O": 0.44, "Si": 0.0, "Hf": 0.51, "Nd": 0.04, "Ba": 0.01}, "threshold_shift_V": -0.192, "largest_force_left_eV_per_angstrom": 0.094, "dopants": {"Ba": {"effective_coordination_number": 5.11, "oxygen_bond_angstrom": 2.719, "share_of_its_oxygens_on_Si": 0.7, "share_of_its_oxygens_on_Hf": 0.5}, "Nd": {"effective_coordination_number": 5.37, "oxygen_bond_angstrom": 2.346, "share_of_its_oxygens_on_Si": 0.12, "share_of_its_oxygens_on_Hf": 0.82}}, "Si_O_Si_bridges": 42, "oxygens_on_one_Si": 12, "O_O_bonds": 0}, "HSE06_on_that_structure": {"vacuum_step_hafnia_less_silica_eV": -1.404, "slab_gap_eV": 5.428}, "structure_from_the_learned_potentials": {"cell_angstrom": [10.5, 10.5, 30.0], "elements": "O Si Si O O Si Si O O Si O O Si O O O O O Si O O O O O O O O O Si O O Si O O O Si Si O O O Si O O O Si O O Si O O Si Si Si O Si O O O O Si O O Si Si Si O Si Si O O O O Hf Hf O Hf Hf O O O Hf Hf O O O O O O O O O O Hf O O O Hf Hf Hf O O O O O O Hf O Hf O O O O O O O O O Hf Hf Hf O O O Hf O O O Hf O O Hf Hf Hf O O Hf O O Hf O O Hf O Hf Nd Ba O Ba O O Ba O Nd Ba O Nd O O O O O Nd", "tags": "100010111110100100110000101010101110111100001000010111000110101000100110121112112212122212122221121221112221121211222221211111121211212222111122111111111111111111", "positions_angstrom": [[0.218, 10.228, 10.545], [2.773, 7.508, 6.285], [5.548, 6.995, 7.089], [3.584, 1.217, 8.03], [2.906, 1.923, 10.397], [3.217, 6.475, 8.795], [0.078, 4.843, 10.703], [3.479, 0.787, 13.586], [5.435, 2.224, 9.999], [5.629, 7.995, 15.667], [8.314, 2.225, 9.69], [2.497, 7.604, 7.884], [2.526, 2.098, 13.611], [8.548, 8.969, 6.127], [0.393, 4.509, 6.863], [8.326, 6.307, 12.132], [6.854, 7.806, 7.601], [10.115, 5.268, 9.226], [4.137, 1.322, 9.53], [4.281, 8.981, 15.575], [9.142, 8.653, 8.697], [6.147, 5.694, 6.327], [2.276, 0.732, 5.897], [8.913, 0.657, 7.664], [1.408, 3.959, 10.654], [10.33, 0.14, 5.52], [2.437, 8.711, 11.911], [8.212, 4.478, 7.571], [0.929, 8.817, 11.284], [4.796, 1.503, 5.747], [9.314, 4.047, 11.365], [2.027, 4.667, 6.817], [3.155, 6.8, 10.36], [10.261, 8.41, 12.371], [7.166, 10.325, 9.814], [0.05, 9.358, 9.118], [5.573, 3.838, 9.798], [6.172, 0.1, 12.183], [5.213, 8.401, 11.218], [10.042, 6.636, 14.255], [6.69, 4.342, 7.028], [7.545, 0.778, 5.404], [4.416, 7.71, 6.133], [2.776, 3.269, 6.408], [5.86, 9.881, 10.746], [5.593, 3.934, 8.17], [2.401, 5.958, 5.849], [9.656, 5.201, 7.679], [9.346, 6.672, 7.068], [7.272, 3.902, 12.969], [8.824, 0.057, 6.132], [2.872, 3.419, 10.991], [9.793, 6.832, 12.7], [0.822, 8.079, 9.849], [1.202, 10.078, 6.225], [2.55, 5.073, 8.305], [4.798, 6.534, 8.449], [0.399, 6.033, 11.766], [4.134, 4.31, 10.457], [6.364, 1.635, 6.161], [6.768, 4.67, 10.521], [6.475, 1.238, 7.743], [7.864, 4.749, 11.767], [3.366, 1.736, 6.514], [7.773, 1.135, 8.726], [0.888, 9.844, 7.815], [3.771, 7.654, 11.6], [8.456, 7.984, 7.393], [6.737, 3.186, 5.916], [3.973, 6.756, 12.909], [4.508, 10.345, 9.974], [1.851, 8.677, 5.631], [6.147, 6.532, 18.123], [4.59, 2.216, 24.171], [9.663, 2.294, 20.36], [9.779, 5.745, 19.296], [2.625, 5.843, 18.652], [2.839, 1.068, 24.595], [2.716, 4.629, 20.845], [0.82, 4.384, 18.805], [2.837, 10.134, 23.067], [6.343, 10.132, 23.066], [1.443, 9.538, 18.764], [4.59, 3.469, 22.589], [3.476, 7.389, 17.681], [6.342, 8.759, 24.536], [9.84, 8.758, 24.547], [8.101, 8.721, 22.584], [0.417, 2.19, 16.906], [2.838, 6.32, 24.596], [6.339, 4.408, 20.92], [4.59, 0.744, 22.78], [9.838, 4.878, 23.072], [8.089, 5.997, 22.776], [6.341, 1.067, 24.594], [3.363, 3.113, 18.644], [4.536, 3.868, 20.334], [4.59, 7.467, 24.167], [3.37, 1.016, 19.312], [1.082, 8.721, 22.584], [8.092, 3.471, 22.587], [8.432, 9.381, 18.62], [4.971, 1.928, 20.15], [8.07, 5.954, 18.192], [1.089, 0.748, 22.778], [2.836, 4.88, 23.074], [4.588, 5.994, 22.781], [2.871, 9.234, 17.244], [6.412, 9.956, 20.959], [6.341, 3.509, 24.542], [3.036, 10.084, 20.94], [8.092, 0.748, 22.775], [2.39, 5.045, 16.805], [9.615, 7.385, 20.447], [1.089, 3.469, 22.591], [2.836, 8.76, 24.535], [6.34, 6.319, 24.594], [8.092, 2.214, 24.169], [6.34, 4.881, 23.071], [8.058, 8.754, 20.407], [4.591, 8.719, 22.584], [1.39, 8.91, 15.94], [4.416, 9.798, 18.728], [2.173, 3.045, 17.017], [9.899, 4.792, 20.984], [6.246, 7.595, 19.82], [9.859, 9.875, 20.895], [8.091, 7.467, 24.167], [4.705, 5.348, 18.869], [9.836, 3.506, 24.545], [1.02, 8.428, 20.352], [5.235, 10.352, 13.951], [1.086, 7.468, 24.168], [2.902, 7.467, 20.331], [9.837, 6.315, 24.596], [9.84, 10.129, 23.069], [9.84, 1.064, 24.596], [1.087, 5.995, 22.78], [4.528, 8.705, 20.452], [7.771, 1.665, 18.486], [9.093, 10.438, 16.109], [0.847, 3.302, 20.54], [2.84, 3.509, 24.547], [1.089, 2.214, 24.173], [7.389, 2.184, 20.642], [5.164, 4.469, 14.047], [1.572, 1.6, 19.865], [2.185, 6.7, 14.759], [6.439, 8.298, 17.08], [2.72, 2.8, 15.084], [9.267, 7.905, 16.371], [5.501, 6.385, 15.894], [0.561, 0.518, 15.32], [8.754, 1.418, 11.926], [6.467, 8.686, 14.48], [10.034, 0.755, 18.699], [0.985, 1.697, 13.344], [6.052, 1.132, 15.044], [2.852, 0.87, 17.258], [0.837, 6.94, 18.75], [3.076, 3.307, 12.612], [6.934, 0.252, 17.058]]}, "structure_after_r2SCAN": {"cell_angstrom": [10.5, 10.5, 30.0], "elements": "O Si Si O O Si Si O O Si O O Si O O O O O Si O O O O O O O O O Si O O Si O O O Si Si O O O Si O O O Si O O Si O O Si Si Si O Si O O O O Si O O Si Si Si O Si Si O O O O Hf Hf O Hf Hf O O O Hf Hf O O O O O O O O O O Hf O O O Hf Hf Hf O O O O O O Hf O Hf O O O O O O O O O Hf Hf Hf O O O Hf O O O Hf O O Hf Hf Hf O O Hf O O Hf O O Hf O Hf Nd Ba O Ba O O Ba O Nd Ba O Nd O O O O O Nd", "tags": "100010111110100100110000101010101110111100001000010111000110101000100110121112112212122212122221121221112221121211222221211111121211212222111122111111111111111111", "positions_angstrom": [[0.21, 10.252, 10.521], [2.773, 7.508, 6.285], [5.548, 6.995, 7.089], [3.584, 1.217, 8.03], [2.881, 1.97, 10.383], [3.217, 6.475, 8.795], [0.035, 4.862, 10.717], [3.277, 0.898, 13.524], [5.415, 2.248, 10.007], [5.402, 8.224, 15.616], [8.311, 2.249, 9.662], [2.497, 7.604, 7.884], [2.294, 2.182, 13.54], [8.548, 8.969, 6.127], [0.393, 4.509, 6.863], [8.276, 6.391, 12.047], [6.854, 7.806, 7.601], [10.115, 5.268, 9.226], [4.114, 1.352, 9.536], [4.043, 9.178, 15.448], [9.142, 8.653, 8.697], [6.147, 5.694, 6.327], [2.276, 0.732, 5.897], [8.913, 0.657, 7.664], [1.369, 3.995, 10.635], [10.33, 0.14, 5.52], [2.426, 8.768, 11.884], [8.212, 4.478, 7.571], [0.915, 8.862, 11.273], [4.796, 1.503, 5.747], [9.256, 4.091, 11.383], [2.027, 4.667, 6.817], [3.156, 6.822, 10.358], [10.241, 8.449, 12.344], [7.15, 10.354, 9.836], [0.05, 9.358, 9.118], [5.551, 3.859, 9.796], [6.074, 0.206, 12.176], [5.193, 8.442, 11.228], [9.901, 6.71, 14.228], [6.69, 4.342, 7.028], [7.545, 0.778, 5.404], [4.416, 7.71, 6.133], [2.776, 3.269, 6.408], [5.827, 9.927, 10.76], [5.593, 3.934, 8.17], [2.401, 5.958, 5.849], [9.656, 5.201, 7.679], [9.346, 6.672, 7.068], [7.177, 4.029, 12.966], [8.824, 0.057, 6.132], [2.832, 3.465, 10.979], [9.732, 6.885, 12.662], [0.818, 8.088, 9.854], [1.202, 10.078, 6.225], [2.55, 5.073, 8.305], [4.798, 6.534, 8.449], [0.351, 6.058, 11.776], [4.119, 4.335, 10.465], [6.364, 1.635, 6.161], [6.749, 4.708, 10.481], [6.475, 1.238, 7.743], [7.809, 4.821, 11.75], [3.366, 1.736, 6.514], [7.773, 1.135, 8.726], [0.888, 9.844, 7.815], [3.75, 7.697, 11.595], [8.456, 7.984, 7.393], [6.737, 3.186, 5.916], [3.908, 6.825, 12.927], [4.481, 10.371, 9.969], [1.851, 8.677, 5.631], [5.953, 6.793, 18.036], [4.366, 2.506, 24.023], [9.458, 2.49, 20.356], [9.534, 5.99, 19.15], [2.374, 6.088, 18.476], [2.615, 1.357, 24.447], [2.484, 4.876, 20.701], [0.583, 4.614, 18.649], [2.613, 10.423, 22.919], [6.118, 10.422, 22.918], [1.122, 9.787, 18.617], [4.366, 3.759, 22.441], [3.042, 7.644, 17.434], [6.118, 9.049, 24.388], [9.616, 9.048, 24.399], [7.877, 9.011, 22.436], [0.117, 2.365, 16.912], [2.614, 6.61, 24.448], [6.145, 4.66, 20.736], [4.366, 1.034, 22.632], [9.613, 5.168, 22.924], [7.865, 6.287, 22.628], [6.117, 1.357, 24.446], [3.258, 3.395, 18.473], [4.321, 4.151, 20.183], [4.365, 7.756, 24.02], [3.214, 1.292, 19.193], [0.858, 9.01, 22.436], [7.868, 3.761, 22.439], [8.232, 9.655, 18.475], [4.791, 2.209, 20.047], [7.846, 6.207, 18.028], [0.865, 1.038, 22.63], [2.612, 5.17, 22.926], [4.364, 6.284, 22.633], [2.558, 9.54, 17.096], [6.225, 10.3, 20.811], [6.117, 3.798, 24.394], [2.841, 10.413, 20.795], [7.868, 1.037, 22.627], [2.175, 5.216, 16.66], [9.324, 7.628, 20.298], [0.864, 3.759, 22.444], [2.611, 9.05, 24.387], [6.115, 6.609, 24.446], [7.868, 2.504, 24.021], [6.115, 5.17, 22.923], [7.809, 9.034, 20.262], [4.367, 9.009, 22.436], [1.098, 9.296, 15.766], [4.159, 10.029, 18.584], [1.882, 3.237, 16.993], [9.677, 5.054, 20.834], [6.028, 7.896, 19.723], [9.648, 10.12, 20.751], [7.867, 7.756, 24.019], [4.446, 5.706, 18.773], [9.611, 3.796, 24.397], [0.732, 8.667, 20.2], [5.039, 10.533, 13.916], [0.862, 7.757, 24.02], [2.664, 7.774, 20.178], [9.612, 6.605, 24.448], [9.616, 10.418, 22.921], [9.615, 1.353, 24.448], [0.863, 6.285, 22.632], [4.273, 8.972, 20.318], [7.585, 1.938, 18.409], [8.746, 10.686, 15.867], [0.605, 3.556, 20.415], [2.615, 3.799, 24.399], [0.865, 2.503, 24.026], [7.151, 2.435, 20.542], [5.042, 4.616, 14.035], [1.389, 1.946, 19.587], [2.038, 6.971, 14.732], [6.157, 8.593, 17.038], [2.281, 2.859, 15.03], [8.989, 8.174, 16.151], [5.309, 6.615, 15.883], [0.247, 0.861, 15.256], [8.694, 1.466, 11.92], [6.286, 8.87, 14.44], [9.788, 1.009, 18.674], [0.771, 1.761, 13.176], [5.761, 1.335, 15.049], [2.637, 1.135, 17.166], [0.583, 7.174, 18.652], [2.963, 3.382, 12.607], [6.776, 0.491, 16.983]]}, "notes_on_the_results": {"known_limit": "Where our DFT code holds a lanthanide's 4f shell in the core, it uses pslibrary's PAW files with an added f projector. That projector was set by agreement with VASP, so a repeat in VASP isn't wholly independent. "}, "run_times": ["melt and quench of 2 cells with the learned potential PET-MAD, 64 runs (162 atoms): 2,136 to 4,537 s each on 4 vCPUs (AMD EPYC, Intel Xeon).", "r²SCAN relaxation in our DFT code, 128 runs (162 atoms): 134 to 1,223 s each on 16 vCPUs (AMD EPYC, Intel Xeon).", "HSE06 single point in our DFT code, 4 runs (162 atoms): 414 to 756 s each on 16 vCPUs (AMD EPYC, Intel Xeon)."]}